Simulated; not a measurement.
{"formula": "La4InGa", "space_group": "C2/m", "property": "electric field gradients and quadrupole couplings", "method": {"name": "r²SCAN", "program": "dft", "known_error": "These runs use the DFT code's usual PAW data, as the ground state did."}, "notes": ["The gradients are for atoms at rest. Vzz is the tensor's principal value of largest size. A coupling is the size of eQVzz/h, for the isotope's tabulated quadrupole moment Q (Stone, IAEA, INDC(NDS)-0833, 2021). A site's number counts its element's sites in the structure's order.", "Spin–orbit coupling is left out, which can move the gradients at and beside In. In our tests it moved some heavy elements' by next to nothing, and Bi's in Bi₂Se₃ by over half.", "The gradients are those of the magnetic state, whose order, uneven filling of the orbitals or slight distortion can give a site a gradient or an asymmetry that the structure's symmetry forbids. Where it makes a site's atoms differ, the largest is given. An NQR line leaves out the hyperfine field of that order, which would split it.", "The remaining notes are on the crystal's structure and ground state.", "r²SCAN can give a metal moments that are too large, or that the real one lacks, and can choose the wrong order."], "caution": "Some of these results are doubtful; see the notes after them.", "values": {"sites": {"La1": {"Vzz_1e21_V_per_m2": 10.8, "asymmetry": 0.57, "isotope": "139La", "quadrupole_coupling_size_MHz": 53.7, "highest_NQR_line_MHz": 11.1}, "La2": {"Vzz_1e21_V_per_m2": 13.5, "asymmetry": 0.39, "isotope": "139La", "quadrupole_coupling_size_MHz": 67.1, "highest_NQR_line_MHz": 14.2}, "In": {"Vzz_1e21_V_per_m2": 12.7, "asymmetry": 0.21, "isotope": "115In", "quadrupole_coupling_size_MHz": 237, "highest_NQR_line_MHz": 39.3}, "Ga": {"Vzz_1e21_V_per_m2": 4.95, "asymmetry": 0.58, "Vzz_axis": "along b", "isotope": "69Ga", "quadrupole_coupling_size_MHz": 20.5, "highest_NQR_line_MHz": 10.8}}}, "structure": {"cell": {"a": 11.733, "b": 3.825, "c": 8.922, "beta": 112.34}, "sites": [["La", "4i", 0.3486, 0, 0.186], ["La", "4i", 0.3548, 0, 0.6655], ["In", "2a", 0, 0, 0], ["Ga", "2c", 0, 0, 0.5]], "relaxed_in": "r²SCAN", "starting_structure": "a calculated one from the Alexandria database"}, "ground_state": {"method": "r²SCAN", "program": "dft", "energy_above_hull_meV_per_atom": 49, "magnetic_order": "antiferromagnetic", "kind_of_order_is_decided_in_this_method": false}, "notes_on_the_results": {"notes": ["At La1, La2 and In, a coarser mesh of k-points may change the gradient by up to a quarter, or by 0.04 × 10²¹ V/m² where it is small.", "The remaining notes are on the crystal's structure and ground state.", "The magnetic order is undecided, since the lowest states are too close to rank with confidence."]}, "run_times": {"this_property": ["r²SCAN single point with electric field gradients (12 atoms, 486 k-points, spin-polarised): 6.2 min on 16 vCPUs (Intel Xeon).", "r²SCAN single point with electric field gradients on a coarser k-mesh as a check (12 atoms, 240 k-points, spin-polarised): 2.7 min on 16 vCPUs (Intel Xeon).", "Together these used 2.4 vCPU-hours."]}}